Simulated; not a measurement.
{"formula": "KAg2PS4", "space_group": "I-42m", "property": "relaxed structure and ground state", "method": {"name": "PBEsol", "program": "VASP 6.6.1", "in_general": "The crystal is relaxed with density functional theory in VASP, a plane-wave PAW code, using PBEsol, a GGA functional, with spin. DFT starts from a learned potential's guess (PET-MAD or PET-OMat) where that lies near the starting structure, and from the starting structure too where the guess goes far. A few collinear magnetic orders are tried wherever a moment survives, and the relaxation keeps the starting symmetry unless such an order lowers it. All this is at 0 K, for perfectly ordered crystals, without zero-point energy, spin–orbit coupling, a Hubbard U or long-range dispersion forces. VASP gives the energies, forces and stresses, and our own optimiser moves the atoms and the cell, with the stress corrected for the finite cutoff."}, "values": {"volume_Å3_per_atom": 21.9, "density_g_per_cm3": 3.92, "formation_energy_eV_per_atom": -0.49, "band_gap_eV": 1.19, "least_direct_gap_eV": 1.7, "magnetic_order": "none"}, "structure": {"cell": {"a": 6.5, "c": 8.293}, "sites": [["K", "2a", 0, 0, 0], ["Ag", "4d", 0, 0.5, 0.25], ["P", "2b", 0, 0, 0.5], ["S", "8i", 0.185, 0.185, 0.3599]], "relaxed_in": "PBEsol", "starting_structure": "a measured one from the Crystallography Open Database", "before_relaxation": {"space_group": "I-42m", "cell": {"a": 6.647, "c": 8.169}, "sites": [["K", "2a", 0, 0, 0], ["Ag", "4d", 0, 0.5, 0.25], ["P", "2b", 0, 0, 0.5], ["S", "8i", 0.1813, 0.1813, 0.3602]]}}, "measured": ["Measured at an unlisted temperature: a = 6.647 Å and c = 8.169 Å (Wu and Bensch, Journal of Solid State Chemistry, 2008; COD 1509658). The relaxed volume is 2.9% smaller. In the measured cell, the relaxed fractional coordinates put every atom within 0.04 Å of its measured place."], "notes_on_the_results": {"notes": ["Relaxed KAg₂PS₄: space group I-42m, 8 atoms in the primitive cell, 21.90 Å³ per atom, 3.92 g/cm³", "Neighbours: K has 8 S (4 at 3.12 and 4 at 3.43 Å) [distorted KS₈ triangular dodecahedron]. Ag has 4 S at 2.54 Å [AgS₄, with angles of 97 and 138°]. P has 4 S at 2.06 Å. S has 1 P at 2.06 Å, 2 Ag at 2.54 Å and 2 K at 3.12 and 3.43 Å. The shortest K–Ag distance is 3.85 Å.", "Formation energy: −0.490 eV per atom, from bcc K (space group Im-3m), fcc Ag (space group Fm-3m), black P (space group Cmce; measured enthalpies start from red P or else from white P, which lies higher) and orthorhombic S₈ (space group Fddd).", "Magnetism: no moments survive from a start with parallel spins.", "Band gap (PBEsol): 1.19 eV, indirect, from the zone-boundary point k = (0, 0, 1) to Γ. The least direct gap is 1.70 eV, at the zone-boundary point k = (0, 0, 1). Here k is in the reciprocal axes of the conventional cell."]}, "run_times": {"this_calculation": ["VASP, PBEsol single point, 2 runs (8 atoms): 16 s (3×3×3 k-mesh, spin-polarised, light settings) and 28 s (5×5×5 k-mesh) on 16 vCPUs.", "The learned potential PET-OMat, finite-difference Hessian to precondition DFT's relaxation (8 atoms): 10 s on 4 vCPUs (AMD EPYC).", "VASP, PBEsol relaxation (8 atoms, 3×3×3 k-mesh, 4 steps): 42 s on 16 vCPUs (Intel Xeon).", "VASP, PBEsol single point with band energies (8 atoms, 75 k-points, bands at 73 k-points): 48 s on 16 vCPUs (Intel Xeon).", "Together these used 36 vCPU-minutes."]}}